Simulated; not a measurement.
{"formula": "HfSiO4", "space_group": "I4_1/amd", "property": "point defect", "of": {"defect": "interstitial Cl"}, "method": {"name": "r²SCAN supercell at one k-point, searched from several starting structures in PBEsol, corrected for its size, and set against HSE06's band edges, with the energies of the states that are stable or nearly so from a larger supercell of 252 atoms", "program": "VASP 6.6.1, with our DFT code for the band edges and the permittivity, and pydefect 0.10.1 for the correction", "known_error": "This sort of defect wasn't checked systematically, but donors' levels deeper than 0.1 eV were 0.4 eV from measured ones on average, and anion vacancies' 0.6 eV; formation energies were 0.5 eV off for Schottky and Frenkel pairs, nearly all in halides, and a like calculation of neutral oxygen vacancies was 0.8 eV off; those tests had no larger supercell."}, "notes": ["Cl₂ is taken as no richer than at 1000 K and 1 bar, and all else is at 0 K.", "The remaining notes are on the crystal's structure and ground state.", "The gap in r²SCAN is typically 20 to 30% too narrow, by our tests."], "caution": "Some of these results are doubtful; see the notes after them.", "structure": {"origin_choice": 2, "cell": {"a": 6.582, "c": 5.971}, "sites": [["Hf", "4a", 0, 0.75, 0.125], ["Si", "4b", 0, 0.25, 0.375], ["O", "16h", 0, 0.0654, 0.1949]], "relaxed_in": "r²SCAN", "starting_structure": "a measured one from the Crystallography Open Database"}, "values": {"host_band_gap_eV": 7.24, "stable_charges": null, "transition_levels": [{"charges": "+4/+3", "above_valence_band_eV": null, "below_conduction_band_eV": null}, {"charges": "+3/+1", "above_valence_band_eV": null, "below_conduction_band_eV": null}, {"charges": "+1/-1", "above_valence_band_eV": 2.62, "below_conduction_band_eV": 4.62}], "formation_energy_with_fermi_level_at_valence_band_top_eV": {"+5": 1.57, "+4": 1.4, "+3": null, "+2": 4.18, "+1": 4.9, "0": 7.58, "-1": 10.15}, "formation_energy_with_fermi_level_in_mid_gap_eV": 6.52, "growth_for_these_energies": {"favours_the_defect": "most", "chemical_potentials_from_elements_at_0_K_eV": {"Cl": -1.2}, "in_equilibrium_with": ["Cl₂ gas at 1000 K and 1 bar"]}, "unpaired_electrons": {"+4": 1, "+3": 0, "+1": 0, "-1": 0}, "capture_of_a_carrier": {"charge_before": 0, "captures": "electron", "zero_phonon_line_eV": 4.68, "relaxation_energy_eV": 1.69, "mean_phonon_energy_meV": 62, "huang_rhys_factor": 27.0, "classical_barrier_to_nonradiative_capture_eV": 1.33, "emission_peak_if_radiative_eV": 2.99, "emission_width_at_300_K_eV": 0.84}}, "ground_state": {"method": "r²SCAN", "program": "our DFT code", "energy_above_hull_meV_per_atom": 0, "magnetic_order": "none"}, "notes_on_the_results": {"notes": ["Charges from +5 to −1 were calculated, in a supercell of 96 atoms whose images lie 11.1 Å apart. There, at one mean-value k-point, away from Γ, VASP relaxed 34 defect structures with PBEsol, and then, with r²SCAN, the best at each charge that the defect held. A relaxation stops, often at its first step in the second functional, once it is predicted to gain under 4 meV more in the first or 8 meV in the second, and that gain is counted. One that runs out of steps may have up to 50 meV left. The size correction (after Kumagai and Oba) uses a static permittivity of 11.6.", "Aligned by the mean electrostatic potential, HSE06's valence-band top lies 0.81 eV below r²SCAN's, and its conduction-band bottom 0.50 eV above r²SCAN's, whose gap is 5.94 eV with the supercell's settings. These values leave out spin–orbit coupling, which hardly changes the ground state's gap. Unless it is said below, a deep level stays put while those edges move, so its depth changes by that edge's shift.", "With r²SCAN, VASP also relaxed the states that are stable or nearly so in a larger supercell, of 252 atoms whose images lie 14.5 Å apart, and corrected them likewise. That changed their energies by +0.12 eV at +5, +0.08 eV at +4, +0.07 eV at +3, −0.01 eV at +2, −0.06 eV at +1, −0.08 eV at 0 and −0.07 eV at −1. The results include those changes, while the structures, the relaxation that follows a capture and any other state's energy are the first cell's. Counting from the valence-band top, the first cell alone gave (+4/+1) at 1.22 eV; (+1/−1) at 2.63 eV. Not all of that is settled.", "The level (+1/−1) takes more than one electron at once, but there the charge 0 lies 0.05 eV higher, so near that a negative U isn't shown.", "At a charge of −1, it has 3 Si at 2.22 to 2.96 Å, 5 O at 2.33 to 2.59 Å and 3 Hf at 2.48 to 3.15 Å, and 2 O atoms have moved 0.7 Å away from it. At a charge of +1, it has 2 O at 1.84 to 1.94 Å. At a charge of +4, with one unpaired electron and 83% of the atoms' spin on one Cl and three O, it has 2 O at 1.52 Å, and one Si atom has moved 1.9 Å away from it.", "From its element at 0 K, whatever else that would form, it costs 1.20 eV less.", "At a charge of 0 the defect can capture an electron from the conduction-band bottom, which frees 4.68 eV. The atoms then move, by 4.1 amu^½ Å in mass-weighted distance, and give 1.69 eV to phonons, so the emission peaks at 2.99 eV. Of that relaxation, 0.36 eV is the correction for the cell's size, mostly for the ions' polarisation beyond it. The motion and its forces are only those within the cell. By the forces that set off that motion, the phonons' mean energy is 62 meV, and so the Huang–Rhys factor is 27. That makes the band 0.76 eV wide at half its height in the cold, and 0.84 eV at 300 K. The two states' parabolas cross 1.3 eV up, which is the classical barrier to capture without light. Any error in HSE06's gap passes into these energies. This capture is at the level (0/−1), 2.57 eV above the valence-band top and 4.68 eV below the conduction-band bottom. That isn't among the levels above, since the state at a charge of 0 misses being stable by 0.05 eV where it comes nearest. In that state, with one unpaired electron and 76% of the atoms' spin on one O and one Cl, it has 5 O at 2.12 to 2.54 Å, 1 Si at 2.20 Å and 1 Hf at 2.49 Å, and one O atom has moved 0.8 Å away from it. Stiff modes rule the phonons' mean energy, so the Huang–Rhys factor is a lower bound. The electron is taken from its band's edge, though by this method it first traps itself in this crystal, by 0.55 eV, which would lower the zero-phonon line by as much. In our tests in GaN, this method's emission peaks were 0.15 to 0.9 eV too low.", "The closed shell at a charge of +3 came out unstable beside a stable open one, from whose structure it wasn't started. So a lower form or spin of it may have been missed, and its energy and levels aren't settled.", "These numbers aren't settled, and are only for information. The charges that came out stable are +4, +1 and −1. With the Fermi level at the valence-band top, the formation energy came out at 3.73 eV at a charge of +3. Counted from the valence-band top, the runs put the level (+4/+1) at 1.17 eV.", "The size correction reaches 4.5 eV in the first supercell, so the energy at a charge of +5, +4 and +3 is less sure. Its structure at a charge of +3 isn't described here, and may differ by bonds that are broken or made. Each charge's spin was chosen at a k-point that splits degenerate levels, and in PBEsol unless another came close there, so a higher one may be the true one. Only its likeliest places were calculated, so a lower one may have been missed. Only the nearest neighbours are listed, so longer bonds may be left out. HSE06 often makes so wide a gap too narrow, by a few tenths of an eV or, in the widest, by over 2 eV, so levels may lie further from one edge or both than is given, and one just inside the true gap may be missed. The edges' error also passes into the formation energies of charged states, and of those with a shallow or localised carrier.", "This defect has no settled list of stable charges in r²SCAN, HSE06 or DD-RSH-CAM, so the functionals aren't compared on those, or on whether it has donor or acceptor levels. The one level that can be compared is (+1/−1): r²SCAN and HSE06 put it 36% and 37% of the way up their gaps, and differ by 1% of the gap. Levels that aren't settled in r²SCAN, HSE06 or DD-RSH-CAM are left out of this comparison, and the functionals may differ more on those. These results aren't independent: each hybrid starts from r²SCAN's structures and spins and tries no other charge, and r²SCAN takes HSE06's band edges.", "Across a series of dopants between the atoms in this crystal, r²SCAN, HSE06 and DD-RSH-CAM agree on the trend of the levels that all three give as values. Among 6 dopants, 15 pairs of those levels have the same charges and lie at least 5% of the gap apart in some functional, and all three put 15 of these pairs in the same order. That leaves out any level that one of them doesn't settle, on which they may agree less. On whether a dopant can turn positive, negative, both or neither anywhere in the gap, they agree for 5 of the 5 whose stable charges all three give."]}, "run_times": {"this_property": ["Our DFT code, r²SCAN single point (12 atoms, 4×4×4 k-mesh): 4 s on 4 vCPUs (AMD EPYC 9R45).", "Our DFT code, HSE06 single point with band energies (12 atoms, 45 k-points, bands at 6 k-points): 41 s on 16 vCPUs (AMD EPYC).", "Our DFT code, r²SCAN single point with band energies (12 atoms, 192 k-points, bands at 4 k-points): 10 s on 4 vCPUs (AMD EPYC).", "Our DFT code, r²SCAN DFPT Γ-point phonons, permittivity and Born charges with their ground state (12 atoms, 4×4×4 k-mesh, further k-points of its own for the field's response): 31 s on 4 vCPUs (AMD EPYC 9R45).", "pydefect, finite-size charge corrections, 49 runs: 2 to 4 s each on 4 vCPUs, summing to 1.8 min.", "Its runs, timed or not, include those on the perfect crystal, and any on an element, but not those behind its hull of competing phases."]}}